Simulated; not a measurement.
{"formula": "K3PaSn2S6", "space_group": "C2/m", "property": "point defect", "of": {"defect": "K vacancy", "site": ["K", "4g", 0, 0.3246, 0]}, "method": {"name": "HSE06 supercell at one k-point, with the atoms held where r²SCAN+rVV10 left them after a search in PBEsol, and corrected for its size", "program": "VASP 6.6.1, with our DFT code for the band gap and the permittivities, and pydefect 0.10.1 for the correction"}, "notes": ["A shallow level's depth isn't the hybrid's own, since the model takes its mass and permittivity from the study in r²SCAN.", "The remaining notes are on the crystal's structure and ground state.", "Few compounds of Pa have been made, so a missing competing phase is likelier than usual.", "The gap in r²SCAN+rVV10 is typically 20 to 30% too narrow, by our tests.", "With spin–orbit coupling a gap in r²SCAN+rVV10 is usually too narrow, so it needn't be nearer the real one than the gap without."], "caution": "Some of these results are doubtful; see the notes after them.", "values": {"host_band_gap_eV": 2.06, "stable_charges": [0, -1], "transition_levels": [{"charges": "0/-1", "above_valence_band_eV": 0.02, "below_conduction_band_eV": 2.04, "kind": "shallow acceptor"}]}, "structure": {"cell": {"a": 7.24, "b": 12.52, "c": 7.479, "beta": 108.74}, "sites": [["K", "2a", 0, 0, 0], ["K", "4g", 0, 0.3246, 0], ["Pa", "2d", 0, 0.5, 0.5], ["Sn", "4h", 0, 0.1653, 0.5], ["S", "4i", 0.2609, 0, 0.7071], ["S", "8j", 0.2228, 0.3454, 0.7049]], "relaxed_in": "r²SCAN+rVV10", "starting_structure": "a calculated one from the Alexandria database"}, "ground_state": {"method": "r²SCAN+rVV10", "program": "our DFT code", "energy_above_hull_meV_per_atom": 0, "magnetic_order": "none"}, "notes_on_the_results": {"notes": ["Charges from +1 to −1 were calculated, in a supercell of 48 atoms whose images lie 11.2 Å apart. There, at one mean-value k-point, away from Γ, VASP relaxed nine defect structures with PBEsol, and then, with r²SCAN+rVV10, the best at each charge that the defect held. A relaxation stops, often at its first step in the second functional, once it is predicted to gain under 4 meV more in the first or 8 meV in the second, and that gain is counted. One that runs out of steps may have up to 50 meV left. The size correction (after Kumagai and Oba) uses a static permittivity of 7 to 42 by axis. Of two sites it is on the one that is lowest at a charge of −1, by 0.02 eV in PBEsol. Its other charges were started only there, and on another site its levels may differ.", "VASP then ran HSE06 on three of the defect's structures and on the perfect cell, with the atoms held. Those are the states that were stable in r²SCAN or might become so, and the hybrid hasn't tested any other charge. The valence-band top is the perfect cell's highest level, moved by r²SCAN's step from its k-point to the true top, and the gap of 2.1 eV is HSE06's by our DFT code. These values leave out spin–orbit coupling, which narrows the ground state's gap by 0.16 eV.", "As the Fermi level rises through the gap, the defect's charge goes from 0 to −1. (0/−1) is shallow: no deeper state of its hole was found, and a hydrogen-like model with a calculated band mass of 0.9 free-electron masses binds it by roughly 0.023 eV. No positive state was found to be stable in the gap (though the crossing (+1/−1) lies only 0.04 eV inside the valence band).", "Counting from the valence-band top, the study from r²SCAN+rVV10's energies, in the same gap, has (0/−1) shallow, about 0.023 eV from the valence-band top by a hydrogen-like model.", "At a charge of −1, its 6 nearest S (at first 3.14 to 3.25 Å away) move about 0.05 Å outwards.", "In HSE06 some of the charge is in a band at a charge of 0, so that state is left out.", "Much of the conduction-band bottom lies on Pa, whose 5f levels r²SCAN+rVV10 misplaces, so the defect's levels are less sure than usual.", "These further numbers aren't settled. A state at a charge of 0 isn't counted, since some of the charge is in a band. If it is counted, then by HSE06's own states, at +1, 0 and −1, (0/−1) lies 0.22 eV above the valence-band top. The energy of so spread a hole depends on the cell. At its one k-point, the perfect crystal's highest filled level lies 0.00 eV below the valence-band top, and the hole gains up to 0.10 eV by exchange with itself."], "on_the_method": {"known_error": "This sort of defect wasn't checked systematically, but donors' levels deeper than 0.1 eV were 0.3 eV from measured ones on average, and anion vacancies' 0.5 eV."}}, "run_times": {"this_property": ["Our DFT code, r²SCAN single point, 2 runs (12 atoms): 7 s (30 k-points) and 18 s (5×5×5 k-mesh) on 4 vCPUs (AMD EPYC).", "Our DFT code, r²SCAN single point with band energies, 2 runs (12 atoms, 30 k-points): 7 s (bands at 56 k-points) and 9 s (bands at 77 k-points) on 16 vCPUs (AMD EPYC).", "Our DFT code, r²SCAN single point with band energies (12 atoms, 63 k-points, bands at 4 k-points): 15 s on 4 vCPUs (AMD EPYC).", "Our DFT code, HSE06 single point with band energies (12 atoms, 60 k-points, bands at 4 k-points): 3.3 min on 16 vCPUs (Intel Xeon).", "Our DFT code, r²SCAN DFPT Γ-point phonons, permittivity and Born charges with their ground state (12 atoms, 84 k-points, 128-point k-mesh for the field's response in a reduced basis, 1,152-point k-mesh for the sum of the electric susceptibility): 14 min on 16 vCPUs (AMD EPYC).", "pydefect, finite-size charge corrections, 11 runs: 2 to 3 s each on 4 vCPUs, summing to 24 s.", "Its runs, timed or not, include those on the perfect crystal, and the semilocal search for the defect's structures."]}}